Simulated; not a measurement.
{"formula": "Ba4PtTi2O10", "space_group": "Cmce", "property": "spin–orbit splittings at the band edges", "method": {"name": "r²SCAN with spin–orbit coupling", "program": "dft", "known_error": "In our tests on 11 semiconductors with no atom heavier than tellurium, r²SCAN's split-off energies were typically 5% under the measured ones (in Carrier and Wei, arXiv:cond-mat/0403409), while its gaps are usually too narrow, and its spin splittings have had only one test against measurement (Sakano et al., arXiv:1205.3005)."}, "notes": ["The bands, and so the gap, were made self-consistent with spin–orbit coupling, with no atom moved.", "The crystal has an inversion, which with time reversal keeps every level twofold, so no band's spins are split.", "Coordinates of k are in the reciprocal axes of the conventional cell.", "The remaining notes are on the crystal's structure and ground state.", "In our tests on compounds of Rh, Ir, Pd, Pt or Au with oxygen or a halogen, the gap in r²SCAN was typically 30 to 50% narrower than HSE06's, which may itself be too wide.", "With spin–orbit coupling a gap in r²SCAN is usually too narrow, so it needn't be nearer the real one than the gap without."], "caution": "The crystal's structure or ground state is in some doubt; see the notes after the results.", "structure": {"cell": {"a": 5.786, "b": 13.403, "c": 13.134}, "sites": [["Ba", "8f", 0, 0.0306, 0.3593], ["Ba", "8f", 0, 0.2346, 0.1049], ["Pt", "4a", 0, 0, 0], ["Ti", "8f", 0, 0.1368, 0.8444], ["O", "8e", 0.25, 0.3767, 0.25], ["O", "8f", 0, 0.0352, 0.151], ["O", "8f", 0, 0.2302, 0.351], ["O", "16g", 0.2251, 0.1095, 0.9615]], "relaxed_in": "r²SCAN", "starting_structure": "a calculated one from the Materials Project"}, "values": {"r²SCAN_gap_without_the_coupling_eV": 2.43, "r²SCAN_gap_with_the_coupling_eV": 2.32, "valence_top_at": "zone-boundary point k = (0, 1, 0)", "conduction_bottom_at": "near k = (0, 0.5, 0)", "valence_spin_splitting_meV": 0, "valence_spin_splitting_coefficient_α_eV_Å": 0, "conduction_spin_splitting_meV": 0, "conduction_spin_splitting_coefficient_α_eV_Å": 0}, "ground_state": {"method": "r²SCAN", "program": "dft", "energy_above_hull_meV_per_atom": 0, "magnetic_order": "none"}, "notes_on_the_results": {"notes": ["Without the coupling, the valence edge at the zone-boundary point k = (0, 1, 0) has three levels within 136 meV. With it, the second pair of levels there lies 62 meV lower than the first, and the third 353 meV lower. The closest fit to one threefold level has a split-off energy of 307 meV. That doesn't count as a value, since without the coupling another level lies only 97 meV beyond them, and may be among those pairs.", "Without the coupling, the conduction edge isn't a threefold level that lies clear of the other bands, so it gets no split-off energy.", "The remaining notes are on the crystal's structure and ground state.", "The ground state's band edges weren't searched for again with spin–orbit coupling, so its gap with that may be too wide."]}, "run_times": {"this_property": ["r²SCAN+SOC single point with band energies (34 atoms, 16 k-points, with a search for the band edges over many further k-points): 37 s on 16 vCPUs (AMD EPYC)."]}}